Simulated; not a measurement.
{"formula": "Ba2BiIr3O12", "space_group": "C2/m", "property": "magnetic moments under pressure", "method": {"name": "r²SCAN, from cells of slightly less and more volume with the shape and atoms relaxed, at 0 K", "program": "dft", "known_error": "In our tests of r²SCAN on three strongly magnetic metals, the net moment's fall with pressure was within 12% of the measured one in two of them, but three times too small in YFe₂, and in 29 crystals whose d ln m/d ln V was 1 or more, another meta-GGA found no magnetic order in half, and typically differed by a factor of two in the rest."}, "notes": ["The values leave out spin–orbit coupling.", "The remaining notes are on the crystal's structure and ground state.", "Without a U, r²SCAN can turn an insulating oxide or halide with moments into a metal.", "The magnetic orders were compared without spin–orbit coupling, which is strong on Ir, and can change which is lowest.", "r²SCAN can give a metal moments that are too large, or that the real one lacks, and can choose the wrong order."], "caution": "Some of these results are doubtful; see the notes after them.", "values": {"log_moment_slope_with_log_volume": 1.78, "hydrostatic_bulk_modulus_GPa": 99.7}, "structure": {"cell": {"a": 12.221, "b": 6.993, "c": 7.278, "beta": 125.68}, "sites": [["Ba", "4i", 0.3984, 0, 0.6557], ["Bi", "2a", 0, 0, 0], ["Ir", "2c", 0, 0, 0.5], ["Ir", "4e", 0.25, 0.25, 0], ["O", "4i", 0.1012, 0, 0.3664], ["O", "4i", 0.2228, 0, 0.077], ["O", "8j", 0.1091, 0.3051, 0.0277], ["O", "8j", 0.1167, 0.2142, 0.6792]], "relaxed_in": "r²SCAN", "starting_structure": "a calculated one from the Alexandria database"}, "ground_state": {"method": "r²SCAN", "program": "dft", "energy_above_hull_meV_per_atom": 39, "magnetic_order": "antiferromagnetic"}, "notes_on_the_results": {"notes": ["With 2% less and more volume (steps of 0.02 in ln V), and the shape and atoms relaxed, in the same magnetic order, the pressure changes by +2.14 and −1.85 GPa, which is a bulk modulus of 99.7 GPa. Each 1% of volume changes a by 0.31%, b by 0.35% and c by 0.42%, and the angles too.", "The integral of the spin density's size, which is 0.26 μB per atom, changes by −3.14% when squeezed and by +3.96% when stretched, so d ln m/d ln V is 1.78.", "Its elastic constants didn't settle whether the structure is mechanically stable, and these results are for it with its symmetry kept.", "The remaining notes are on the crystal's structure and ground state.", "The crystal's relaxation began in space group R-3m with 18 atoms in the primitive cell, and didn't keep that symmetry.", "Against the structure on which the magnetic orders were first compared, the lowest one's relaxation strains the crystal by up to 2.6% and shifts atoms by up to 0.80 Å."]}, "run_times": {"this_property": ["r²SCAN relaxation in a fixed cell, 7 runs (36 atoms, 192 k-points, spin-polarised): from 2.0 min (3 steps) to 3.2 min (5 steps) on 16 vCPUs (AMD EPYC), summing to 17 min."]}}